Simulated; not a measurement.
{"defect": "a vacancy of O", "place": "0.1 Å into the amorphous SiO₂ from interface 1, Si(001) under nitrided SiO₂", "stack": "nitrided SiO₂ on Si(001)", "series": ["the O vacancy in a stack of nitrided SiO₂ on Si(001), by its depth at interface 1, Si(001) under nitrided SiO₂"], "model": "The clean cell has 262 atoms and is 12.2 × 12.2 Å in the plane. It repeats 18 Å of Si and 12 Å of amorphous SiO₂, with no vacuum. In the plane the Si has r²SCAN's lattice constant (a = 5.444 Å). The film is one small, fully bonded network of about 2.3 g/cm³, which stands in for the glass. It has six N atoms near interface 1 and three near interface 2, but its band edges and permittivity are taken as the pure oxide's. The channel's atoms with one, two and three bonds to O or N number 4, 4 and 2 at interface 1, and 4, 6 and 1 at interface 2. The cell is one of 48 networks that were annealed by switching bonds under a model of springs, with five H atoms on chosen sorts of site. The learned potential PET-MAD relaxed the lowest, and r²SCAN chose among eight for a low energy, a clean gap, a small field in the channel and a usual density. The cell was aged until 47 anneals and pushes with PET-MAD proposed nothing that r²SCAN put 0.01 eV lower. r²SCAN then relaxed its atoms and its period. A real interface has many local structures, and this is only one.", "method": "Plane-wave PAW DFT in our DFT code, with waves that fade out about a cutoff of 510 eV and end at 561, the one k-point (¼, ¼, ¼) and 0.01 eV of Gaussian smearing. The meta-GGA r²SCAN and the screened hybrid HSE06 each relaxed all the atoms, at a fixed lattice. The learned potential PET-MAD, which knows no charge, relaxed 48 starts near this site and proposed 13 forms. Rough neutral single points, and then the relaxed states' orbitals, suggested which charges could be stable with the Fermi level between about -1.6 and 2.7 eV on HSE06's scale below. No charge past ±4 was tried, nor past ±2 in a cell that differs from the clean one only by an O atom or an added H. r²SCAN relaxed the likeliest forms, and some that were built by rule, with the charge +2, +1 or 0. In each charge that it held, it also relaxed any new form among the lowest two that another learned potential found from those forms and 32 or more distortions. That search had two rounds, whose starts and forms are counted together, repeats included. The second had more and other distortions, and handed up to twice as many forms to r²SCAN. HSE06 relaxed the lowest of them and further starts, with the charge 0. Each charge's lowest state was then solved again, in every functional, with a free spin and a search for lower electronic states. A charge counts only if it stays at the defect. Its periodic images are removed by this study's own solution of Komsa and Pasquarello's model, with a Gaussian charge and a fitted dipole between layers of calculated permittivity, lined up at the far atoms. As a check, HSE06 relaxed each state again in a cell of twice the area, without that search. A layer's band edges are calculated apart, in the same functional on a k-mesh, and lined up by the potential at its inner atoms. They are the bulk material's, and lack a thin layer's confinement, though a monolayer's are those of the lone sheet. A crystal's have r²SCAN's shift from spin–orbit coupling, which nothing else has, and a glass's lie in the tails of its bands. No energy has vibrations or temperature.", "known_errors": "Against 10 measured levels of dangling bonds at Si and SiC under SiO₂, HSE06 was 0.58 eV off on average (28% of the gap). That failed our check, as it did no better between like cases than predicting no change. On Si its +1/0 levels were on average 0.31 eV too low (28%), and its 0/−1 levels 0.13 eV too high (12%). On SiC those of a C adatom over a second-layer C, which may not be the measured centre, were 2.01 eV too high (62%). Against 46 measured levels of main-group defects in bulk crystals, placed in the middle of such stacks' channels, HSE06 gave a value for 43, and was 0.13 eV off on average (7% of the gap). That missed our marks, but beat predicting no change between like cases. Against 24 measured levels of transition metals placed likewise, HSE06 was 0.18 eV off on average (13% of the gap). That passed our check. Against 9 measured levels in insulators, which are less surely assigned, HSE06 gave a value for 7, and was 0.54 eV off on average (8% of the insulator's calculated gap), mostly too low. That missed our marks, but beat predicting no change between like cases. Against 36 measured valence offsets at insulators, HSE06 was 0.73 eV off on average (36% of their size), mostly too low. That missed our marks, but beat predicting no change between like cases. HSE06's isotropic hyperfine couplings were a median of 22% from 9 measured ones. That missed our marks, but beat predicting no change between like cases. A 4×4 k-mesh moved r²SCAN's formation energies of seven defects by up to 0.03 eV (about 1%) in a stack on Si that is 12 Å wide, and a Si vacancy's by 0.18 eV (about 5%) in one of 11 Å. The search for forms had one round unless the method says two, and it can miss a lower one, above all in a glass. After one round, a harder search put some charge over 0.1 eV lower in r²SCAN in 18 of 70 random defects, by 0.55 eV on average (19% of those formation energies) and up to 1.3. After two, a third round did so in 8 of 50 others, by 0.47 eV on average (23% of those formation energies) and up to 1.0. A state with fewer than two unpaired electrons had our DFT code's light search for lower electronic states, and its standard one lowered none of 180 such states. In 139 defects, VASP's r²SCAN levels on the same structures differed by 0.02 eV on average (0.8% of the first layer's HSE06 gap).", "notes": ["Other charges were tried only in r²SCAN, which gave none that HSE06 took up. This cell can't show a shallow level.", "The defect may have further levels in its own layer's wider gap, since a charge whose orbital lies in the bands of Si can't be kept on it here."], "conventions": "Edges, levels and orbitals count from each functional's own valence edge of Si, where that layer comes nearest to the defect. A formation energy has the Fermi level there, and exchanges atoms with O₂ molecules. Atoms keep their numbers in the clean stack. The near atoms' places count from the defect's centre, with z across the layers. Each is at its periodic image nearest that, so a bond may cross the cell's edge. An IAO charge is an atom's charge in our DFT code's intrinsic atomic orbitals.", "the_site_in_the_clean_stack_in_HSE06": {"atoms": [{"atom": "O235", "bonds_angstrom": ["Si 1.613", "Si 1.627"], "bond_angles_degrees": [151.8], "iao_charge": -0.92}], "distances_between_its_neighbours_angstrom": [3.14]}, "band_edges_eV": {"HSE06": {"Si": {"valence": 0.0, "conduction": 1.13}, "amorphous SiO₂": {"valence": -3.81, "conduction": 3.66}}, "HISS": {"Si": {"valence": 0.0, "conduction": 1.41}, "amorphous SiO₂": {"valence": -4.31, "conduction": 4.23}}, "TASK": {"Si": {"valence": 0.0, "conduction": 1.0}, "amorphous SiO₂": {"valence": -3.62, "conduction": 4.88}}, "r²SCAN": {"Si": {"valence": 0.0, "conduction": 0.76}, "amorphous SiO₂": {"valence": -3.22, "conduction": 3.14}}, "G₀W₀ from HSE06, in the bulk crystal, on HSE06's scale, with no like correction to the defect's levels": {"known_error": "G₀W₀'s edges aren't shown to be better than the hybrids'. It has no vertex terms or vibrations, its gap of Si is 1.41 eV, or 26% over the 1.12 measured at room temperature, and a start from r²SCAN made seven crystals' gaps 6 to 15% narrower.", "Si": {"valence": -0.55, "conduction": 0.86}}}, "lowest held charges as the Fermi level rises through the gap of Si": {"HSE06": ["0"], "HISS": ["0"], "TASK": ["0"], "r²SCAN": ["0"]}, "charge_states": [{"charge": "0", "formation_energy_eV": {"HSE06": 4.94, "HISS": 5.34, "r²SCAN": 5.09}, "in_HSE06": {"net_spin_moment_mu_B": 0, "atoms": [{"atom": "Si158", "bonds_angstrom": {"O191": 1.633, "O246": 1.633, "O189": 1.645, "Si121": 2.438}, "bond_angles_degrees": [104.6, 105.1, 105.8, 108.3, 113.5, 119.9], "iao_charge": 1.46, "iao_charge_in_the_clean_stack": 1.83}, {"atom": "Si121", "bonds_angstrom": {"O252": 1.667, "Si114": 2.376, "Si119": 2.425, "Si158": 2.438}, "bond_angles_degrees": [101.4, 103.2, 105.9, 107.4, 113.9, 123.9], "iao_charge": 0.48, "iao_charge_in_the_clean_stack": 1.08}], "distances_across_the_defect_angstrom": {"Si158–Si121": 2.44}, "new_bonds_angstrom": {"Si121–Si158": 2.44}, "largest_move_of_a_host_atom_angstrom": {"within 5 Å": 0.47, "beyond": 0.12}, "included_correction_for_periodic_images_eV": 0.0, "near_atoms_angstrom": {"Si158": [0.11, 0.13, 1.18], "Si121": [0.15, -0.95, -1.0], "O189": [-0.3, 1.72, 1.3], "O246": [-1.05, -0.65, 2.03], "O191": [1.6, 0.01, 1.84], "O252": [0.68, -2.48, -0.6], "Si114": [1.73, -0.01, -2.51], "Si119": [-1.82, -1.26, -2.38], "Si131": [-1.72, 2.52, 1.13], "Si163": [3.08, 0.67, 1.67], "N141": [-2.95, 1.27, 1.62], "Si184": [-2.5, -0.16, 2.6], "O234": [3.62, 0.3, 0.19], "Si130": [-1.57, 3.25, -1.17], "Si125": [3.47, 0.96, -1.3], "O202": [2.99, 2.49, -0.97], "O250": [2.95, 2.26, 1.94]}}, "change of HSE06's formation energy in a cell of twice the area, eV": 0.0, "higher_forms_without_the_electronic_search": {"r²SCAN": [{"eV_higher": 1.26, "net_spin_moment_mu_B": 0, "new_bonds_angstrom": {"Si112–O252": 1.62, "Si121–Si158": 2.45}, "broken_bonds_angstrom": {"Si112–Si123": 3.2, "Si121–O252": 3.35}}]}}], "to_add_to_HSE06's_formation_energies_eV": {"with O from amorphous SiO₂ that is in equilibrium with the element Si": -4.29}, "charges_tried_and_not_held": {"r²SCAN": {"+2": "a hole lay in the stack's own filled states, wholly or in part", "+1": "a hole lay in the stack's own filled states, wholly or in part"}}, "agreement_of_the_functionals": {"formation_energies_of_one_sign": "1 of 1"}, "run_times": ["r²SCAN relaxation in our DFT code, 8 runs (261 to 262 atoms): 54 to 253 s each on 16 vCPUs (AMD EPYC, AMD EPYC 9755, Intel Xeon, Intel Xeon 6975P-C).", "search of the defect's forms with the learned potential PET-MAD, 2 runs (261 atoms): 348 to 601 s each on 16 vCPUs (AMD EPYC).", "r²SCAN single point with a search for lower states in our DFT code, 2 runs (261 to 262 atoms): 115 to 190 s each on 16 vCPUs (AMD EPYC, Intel Xeon 6975P-C).", "r²SCAN rough single points on the proposed forms in our DFT code, 4 runs (261 atoms): 66 to 185 s each on 16 vCPUs (AMD EPYC, Intel Xeon).", "relaxations with a learned potential, and not DFT, 2 runs (261 atoms): 5 to 6 s each on one shared H100.", "HSE06 relaxation in our DFT code, 2 runs (262 to 524 atoms): 19 to 30 s each on one H200.", "HSE06 single point with a search for lower states in our DFT code (262 atoms): 33 s on one H200.", "HSE06 relaxation in our DFT code (261 atoms): 322 s on 16 vCPUs (AMD EPYC).", "HSE06 single point with a search for lower states in our DFT code (261 atoms): 1,105 s on 32 vCPUs (AMD EPYC 9755).", "HISS single point with a search for lower states in our DFT code (261 atoms): 957 s on 32 vCPUs (AMD EPYC 9755).", "HISS single point with a search for lower states in our DFT code (262 atoms): 62 s on one H200.", "TASK single point with a search for lower states in our DFT code, 2 runs (261 to 262 atoms): 135 to 294 s each on 16 vCPUs (AMD EPYC, Intel Xeon).", "HSE06 relaxation in our DFT code (523 atoms): 38 s on one H100."]}